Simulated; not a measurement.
{"formula": "SrTiO3", "space_group": "Pm-3m", "property": "the elastic constants, and the bulk, shear and Young's moduli", "method": {"name": "small strains, starting from the crystal as relaxed in revTPSS", "program": "VASP 6.6.1", "run_in": "revTPSS", "as_run": ["VASP strained the relaxed crystal, in revTPSS."], "in_general": "The cell is strained slightly along each independent direction, its atoms are relaxed, and the elastic constants are read from the stresses, in the ground state's own method and magnetic order. The moduli are Hill's means for a dense polycrystal at 0 K. They say how a perfect crystal gives at first, and nothing of when it yields or breaks. Our DFT code, VASP or ABINIT gives the forces and stresses, and our own scripts fit the constants to them. Outside our DFT code they also relax the atoms, and they correct VASP's stress for its cutoff."}, "notes": ["VASP strained the relaxed crystal, in revTPSS."], "structure": {"cell": {"a": 3.917}, "sites": [["Sr", "1a", 0, 0, 0], ["Ti", "1b", 0.5, 0.5, 0.5], ["O", "3c", 0, 0.5, 0.5]], "relaxed_in": "revTPSS", "starting_structure": "a measured one from the Crystallography Open Database"}, "values": {"bulk_modulus_in_GPa": 180, "shear_modulus_in_GPa": 118, "Young's_modulus_in_GPa": 290}, "notes_on_the_results": {"notes": ["Elastic constants in GPa (atoms relaxed under strains of about 1%): C₁₁ = 342, C₁₂ = 99.6, C₄₄ = 115.", "A polycrystal, by Hill's mean: bulk modulus 180 GPa, shear modulus 118 GPa, Young's modulus 290 GPa, Poisson's ratio 0.23."]}, "run_times": {"this_calculation": ["The learned potential PET-OMat, finite-difference Hessian to precondition DFT's relaxation, 2 runs (5 atoms): 2 s each on 4 vCPUs (AMD EPYC).", "VASP, revTPSS relaxation in a fixed cell for the elastic constants, 2 runs (5 atoms, 500 k-points, 1 step): 31 to 54 s each on 16 vCPUs (AMD EPYC).", "Together these used 23 vCPU-minutes."]}}